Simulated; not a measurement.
{"formula": "BaSn3", "space_group": "R-3m", "property": "relaxed structure and formation energy", "method": {"name": "r²SCAN", "program": "dft", "known_error": "On alloys and other crystals with few anions or none in our tests, it missed measured formation enthalpies by 0.05 eV per atom and volumes by 1.5% on average. Its competing phases and elements may have used any of our builds. Put on one zero, their energies agreed within 0.13 meV per atom in nine of ten, but about one magnetic run in fifty ended in another state."}, "notes": ["A learned potential took the relaxation's first steps, and DFT finished it. No distortion of lower symmetry was looked for, except any that an order of spins or orbitals brings, so the crystal may be unstable against one.", "The values with spin–orbit coupling rest on a further run, with no atom moved. All the others leave it out.", "The hull is built from a list of measured and predicted phases of these elements, in the same method. Most of those were relaxed by a learned potential and then loosely by DFT, which in a few left the potential's cell as it was.", "The states at the Fermi level are averaged over about 0.1 eV.", "A label such as Ba1 counts that element's sites, in the structure's order.", "The formation energy is relative to bcc Ba and grey Sn.", "r²SCAN puts grey tin, the reference for Sn, about 0.1 eV per atom too far below white tin, the metal (against the real difference in Mehl et al., arXiv:2010.07168). So a metal's formation energy can be about 0.1 eV too high for each Sn atom, as our fit to measured intermetallics also finds, with a wide scatter. That changes its energy above the hull only where elemental Sn is a competing phase."], "values": {"formation_energy_eV_per_atom": -0.454, "energy_above_hull_meV_per_atom": 68, "cohesive_energy_eV_per_atom": 3.41, "band_gap_eV": 0.0, "states_at_fermi_level_per_eV_per_atom": 0.5, "unenhanced_sommerfeld_coefficient_mJ_per_K2_per_mol_of_atoms": 1.17, "density_g_per_cm3": 6.35, "volume_Å3_per_atom": 32.28, "magnetic_order": "none", "formation_energy_with_spin_orbit_eV_per_atom": -0.455, "band_gap_with_spin_orbit_eV": 0.0, "states_at_fermi_level_with_spin_orbit_per_eV_per_atom": 0.49, "dimensions_of_bonding": 3, "is_polar": false, "nearest_neighbours_Å": {"Sn–Sn": 2.97, "Ba–Sn": 3.59}, "neighbours": {"Ba1": "12 Sn (3 at 3.59, 3 at 3.60 and 6 at 3.69 Å) [distorted anticuboctahedron]", "Ba2": "12 Sn (3 at 3.66, 6 at 3.68 and 3 at 3.69 Å) [cuboctahedron]", "Sn1": "6 Sn (2 at 2.97, 2 at 3.27 and 2 at 3.57 Å) and 4 Ba (1 at 3.59, 1 at 3.66 and 2 at 3.69 Å)", "Sn2": "6 Sn (2 at 3.19, 2 at 3.20 and 2 at 3.57 Å) and 4 Ba (1 at 3.60, 2 at 3.68 and 1 at 3.69 Å)"}, "lowest_mixture_of_other_formulas": [{"formula": "BaSn2", "space_group": "P-3m1", "share_of_atoms": 0.75, "formation_energy_eV_per_atom": -0.696, "structure_is_from": "the Materials Project"}, {"formula": "Sn", "share_of_atoms": 0.25}], "energy_above_that_mixture_meV_per_atom": 68}, "measured": ["Measured on BaSn3 (P63/mmc): band gap 0 eV (metallic, no gap).", "Measured on BaSn3 (P63/mmc): formation enthalpy -189 kJ/mol (from Ba and grey Sn).", "Measured on BaSn3 (P63/mmc): formation enthalpy -0.5042 eV/atom.", "Measured on BaSn3 (P63/mmc): formation enthalpy -46.5 kcal/mol (298 K).", "Measured on BaSn3 (P63/mmc): volume 30.93 Å³/atom (120 K, diffraction)."], "structure": {"cell": {"a": 7.323, "c": 33.354}, "sites": [["Ba", "6c", 0, 0, 0.1319], ["Ba", "6c", 0, 0, 0.2882], ["Sn", "18h", 0.135, 0.865, 0.4582], ["Sn", "18h", 0.145, 0.855, 0.0392]], "relaxed_in": "r²SCAN", "before_relaxation": {"source": "a guess, made by putting other elements into another crystal's structure, and relaxing or resizing it with learned potentials", "space_group": "R-3m", "cell": {"a": 7.332, "c": 33.881}, "sites": [["Ba", "6c", 0, 0, 0.1312], ["Ba", "6c", 0, 0, 0.2877], ["Sn", "18h", 0.1353, 0.8647, 0.4595], ["Sn", "18h", 0.1423, 0.8577, 0.0382]]}}, "notes_on_the_results": {"notes": ["Another structure of this formula, a measured one (COD 1508415) in space group P6_3/mmc, lies 41 meV per atom below the crystal. That structure has a formation energy of −0.494 eV per atom and 32.3 Å³ per atom, and is listed with 8 atoms in its primitive cell. On its own mesh of k-points, that structure's gap is zero in r²SCAN.", "The relaxed crystal is itself among the listed phases, one built by analogy with a form of SrSn₃.", "No lower state came from starting with parallel or opposed spins."]}, "run_times": {"relaxation_and_ground_state": ["The learned potential PET-MAD, first guess at the structure, which DFT may not use (16 atoms): 9 s on 4 vCPUs (AMD EPYC).", "r²SCAN single point, 3 runs (16 atoms): from 18 s (98 k-points, light settings) to 35 s (108 k-points, light settings) on 4 vCPUs (Intel Xeon), summing to 80 s.", "r²SCAN single point, 8 runs: from 7 s to 30 s (both of those: 16 atoms, 108 k-points, spin-polarised, light settings) on 16 vCPUs, summing to 2.0 min.", "r²SCAN relaxation (16 atoms, 108 k-points, 6 steps): 10 s on 16 vCPUs (AMD EPYC).", "r²SCAN single point with band energies (16 atoms, 108 k-points, bands at 68 k-points): 15 s on 16 vCPUs (AMD EPYC).", "r²SCAN single point with density of states (16 atoms, 49 k-points, 392-point k-mesh for the density of states): 15 s on 16 vCPUs (AMD EPYC).", "r²SCAN+SOC single point with density of states (16 atoms, 49 k-points, 392-point k-mesh for the density of states): 53 s on 16 vCPUs (Intel Xeon).", "Together these used 63 vCPU-minutes."]}}